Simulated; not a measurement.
{"conductor": "Al (fcc)", "boundary": "Σ11 (113)[1-10] symmetric tilt boundary", "disorientation_deg": 50.5, "guest": "Zn", "series": ["The resistance that guests add to the Σ11 (113)[1-10] symmetric tilt boundary of Al (fcc)", "The resistance that Zn adds to conductors' grain boundaries"], "method": "Landauer transmission at zero bias between two semi-infinite perfect crystals, from plane-wave PAW DFT in our DFT code, in r²SCAN, PBEsol and LAK (the meta-GGA of Lebeda, Aschebrock and Kümmel), all on one structure. The junction's potential comes from a slab of 39 atoms, with about 15 Å or more of each crystal, k-points that span 38 Å or more, a Gaussian smearing of 0.1 eV and no search for lower electronic states. Each crystal's potential comes from a bulk run of its own. The plane waves fade out smoothly around 360 eV in r²SCAN, 300 eV in PBEsol and 570 eV in LAK. The conductance per area, G, is averaged over the electrons' energies at 300 K, with the atoms at rest, and is summed over 2,221 inequivalent k-points in r²SCAN, which the program refined. With G₁ and G₂ the perfect crystals' ballistic conductances, the specific resistance is 1/G − (1/G₁ + 1/G₂)/2, a formula that takes the arriving electrons' directions to be randomised. 1 fΩ m² is 10⁻¹⁵ Ω m². Those sizes and methods are of the cell with 7.56 guests per nm². The clean boundary has the same cutoffs, in its own repeat.", "structure_found_by": "The clean boundary is flat, ordered and at 0 K. 2,033 trials on interatomic potentials, ranked by the learned potential PET-MAD, proposed its forms. r²SCAN relaxed the best in a periodic bicrystal, whose boundaries are about 13 Å apart, and this is the lowest that ended soundly, or the simplest that ties with it. It was then set between two perfect crystals at r²SCAN's lattice, which were held at the offset of that bicrystal's grains, and r²SCAN relaxed the 18 Å between them again, in a slab with about 7 Å or more of each. At 1.08 guests per nm², a learned potential proposed the guest's sites, r²SCAN relaxed 6 of them, and the lowest sound one was taken. Each denser cell starts from that site in a smaller repeat, with no new search, so it needn't be the lowest form at its coverage, and whether it would form wasn't calculated. Every cell was relaxed as a bicrystal with guests at one of its two boundaries, whose grains could part and slide, and then between perfect crystals as the clean one was. The guests are an ordered array, and not a random one. The dilute guest had no moment over 0.1 μB, so no cell has spin.", "tests": "On 15 ordered grain boundaries in 11 conductors, 25 Å of each crystal in the slab changed the resistance by at most 0.5%. Relaxing a region about 10 Å thicker around each of those boundaries changed its resistance by at most 2%. As a second code, SIESTA with TBtrans repeated 200 of our smaller ordered boundaries in PBEsol, on the same structures and by the same formula. Of those, 95 had a guest, and 183 were drawn at random. It gave no result on 2 more. Our DFT code's whole resistance differed from SIESTA's by a median 1.3%, and by at most 20%. In seven null tests, in which the guest was the host's own atom in a shaken supercell, the resistance came within 1.5% of the clean boundary's, and our margin for a real change is twice that. Without the refined run, what the guests add in the main method moved by a median 0.2% of the clean boundary's resistance, and by at most 3%, in 51 cells of 19 cases. A null test at copper's coherent twin was then 3.6% off, so without that run the margin is 7% at a boundary that reflects under a tenth.", "lab_check": "We found no usable measurement of what a known amount of an impurity adds to a boundary's resistance. On elemental metals' clean boundaries this method missed its lab check, as in earlier studies, since real polycrystals resisted up to several times as much.", "the_dilute_site": {"about": "In r²SCAN, PBEsol and RPBE, on r²SCAN's structures, scaled to each method's lattice, at a fixed length and at 0 K. A negative energy favours the boundary over the guest's lowest site in the bulk. In 20 tests, twice the area moved such an energy by about 0.04 eV on average (3 to 6% of the mean size), and by 0.2 eV at most. The lab check above isn't of these energies.", "sort": "in place of Al", "distance_from_the_boundary's_plane_A": 1.36, "segregation_energy_eV": {"r²SCAN": -0.07, "PBEsol": -0.06, "RPBE": -0.06}}, "by_coverage": [{"guests_per_nm2": 1.08, "guests'_spacing_along_their_rows_and_between_those_A": [9.4, 9.9], "doubts": ["Some of these results are doubtful; see the notes after them."], "results": {"r²SCAN": {"specific_resistance_fOhm_m2": 0.356, "conductance_per_fOhm_m2": 0.95, "perfect_crystal's_ballistic_conductance_per_fOhm_m2": 1.44, "percent_of_channels_reflected": 33.8, "program's_estimate_of_the_k_sum's_error_in_the_conductance_percent": 0.7}, "PBEsol": {"specific_resistance_fOhm_m2": 0.299, "conductance_per_fOhm_m2": 1.043, "perfect_crystal's_ballistic_conductance_per_fOhm_m2": 1.52, "percent_of_channels_reflected": 31.2, "program's_estimate_of_the_k_sum's_error_in_the_conductance_percent": 0.7}, "LAK": {"specific_resistance_fOhm_m2": 0.37, "conductance_per_fOhm_m2": 0.9263, "perfect_crystal's_ballistic_conductance_per_fOhm_m2": 1.41, "percent_of_channels_reflected": 34.2, "program's_estimate_of_the_k_sum's_error_in_the_conductance_percent": 0.7}}, "clean_boundary's_specific_resistance_fOhm_m2": {"r²SCAN": 0.347, "PBEsol": 0.29, "LAK": 0.361}, "added_resistance_fOhm_m2": {"r²SCAN": 0.009, "PBEsol": 0.009, "LAK": 0.009}, "added_as_percent_of_the_clean": {"r²SCAN": 3, "PBEsol": 3, "LAK": 2}, "agreement": "The change is within our margin of 3% in some of the methods.", "in_r²SCAN": {"guest's_neighbours_within_1.25_times_its_shortest_bonds_A": {"Al": [2.63, 2.77, 2.77, 2.77, 2.77, 2.78, 2.81, 2.81, 2.86, 2.91, 2.92]}, "widening_over_the_clean_boundary_A": 0.0, "grains'_slide_from_the_start_A": 0.01, "largest_change_in_a_distance_under_3.5_A_from_the_start_A": 0.01, "guest's_Bader_charge_e": "left out, as the program doubted its basins"}, "notes_on_the_results": {"doubts": ["In r²SCAN and PBEsol and LAK this cell or the clean one lacks the second, refined self-consistent run, so their difference is less sure."]}}, {"guests_per_nm2": 2.52, "guests'_spacing_along_their_rows_and_between_those_A": [6.3, 6.3], "doubts": ["Some of these results are doubtful; see the notes after them."], "results": {"r²SCAN": {"specific_resistance_fOhm_m2": 0.371, "conductance_per_fOhm_m2": 0.9381, "perfect_crystal's_ballistic_conductance_per_fOhm_m2": 1.44, "percent_of_channels_reflected": 34.8, "program's_estimate_of_the_k_sum's_error_in_the_conductance_percent": 0.7}, "PBEsol": {"specific_resistance_fOhm_m2": 0.313, "conductance_per_fOhm_m2": 1.029, "perfect_crystal's_ballistic_conductance_per_fOhm_m2": 1.52, "percent_of_channels_reflected": 32.2, "program's_estimate_of_the_k_sum's_error_in_the_conductance_percent": 0.6}, "LAK": {"specific_resistance_fOhm_m2": 0.384, "conductance_per_fOhm_m2": 0.9152, "perfect_crystal's_ballistic_conductance_per_fOhm_m2": 1.41, "percent_of_channels_reflected": 35.2, "program's_estimate_of_the_k_sum's_error_in_the_conductance_percent": 0.7}}, "clean_boundary's_specific_resistance_fOhm_m2": {"r²SCAN": 0.347, "PBEsol": 0.29, "LAK": 0.361}, "added_resistance_fOhm_m2": {"r²SCAN": 0.024, "PBEsol": 0.023, "LAK": 0.024}, "added_as_percent_of_the_clean": {"r²SCAN": 7, "PBEsol": 8, "LAK": 7}, "agreement": "All 3 methods with a value have it raise the resistance, by 7% to 8%.", "in_r²SCAN": {"guest's_neighbours_within_1.25_times_its_shortest_bonds_A": {"Al": [2.64, 2.77, 2.77, 2.77, 2.77, 2.78, 2.81, 2.81, 2.86, 2.91, 2.92]}, "widening_over_the_clean_boundary_A": -0.01, "grains'_slide_from_the_start_A": 0.02, "largest_change_in_a_distance_under_3.5_A_from_the_start_A": 0.05, "guest's_Bader_charge_e": "left out, as the program doubted its basins"}, "notes_on_the_results": {"doubts": ["In r²SCAN and PBEsol and LAK this cell or the clean one lacks the second, refined self-consistent run, so their difference is less sure."]}}, {"guests_per_nm2": 7.56, "guests'_spacing_along_their_rows_and_between_those_A": [2.8, 4.7], "doubts": ["Some of these results are doubtful; see the notes after them."], "results": {"r²SCAN": {"specific_resistance_fOhm_m2": 0.409, "conductance_per_fOhm_m2": 0.9051, "perfect_crystal's_ballistic_conductance_per_fOhm_m2": 1.44, "percent_of_channels_reflected": 37.0, "program's_estimate_of_the_k_sum's_error_in_the_conductance_percent": 0.6}, "PBEsol": {"specific_resistance_fOhm_m2": 0.353, "conductance_per_fOhm_m2": 0.9878, "perfect_crystal's_ballistic_conductance_per_fOhm_m2": 1.52, "percent_of_channels_reflected": 34.9, "program's_estimate_of_the_k_sum's_error_in_the_conductance_percent": 0.6}, "LAK": {"specific_resistance_fOhm_m2": 0.421, "conductance_per_fOhm_m2": 0.8837, "perfect_crystal's_ballistic_conductance_per_fOhm_m2": 1.41, "percent_of_channels_reflected": 37.2, "program's_estimate_of_the_k_sum's_error_in_the_conductance_percent": 0.6}}, "clean_boundary's_specific_resistance_fOhm_m2": {"r²SCAN": 0.347, "PBEsol": 0.29, "LAK": 0.361}, "added_resistance_fOhm_m2": {"r²SCAN": 0.062, "PBEsol": 0.063, "LAK": 0.061}, "added_as_percent_of_the_clean": {"r²SCAN": 18, "PBEsol": 22, "LAK": 17}, "agreement": "All 3 methods with a value have it raise the resistance, by 17% to 22%.", "in_r²SCAN": {"guest's_neighbours_within_1.25_times_its_shortest_bonds_A": {"Al": [2.61, 2.75, 2.75, 2.76, 2.76, 2.79, 2.85, 2.9, 2.9], "Zn": [2.82, 2.82]}, "widening_over_the_clean_boundary_A": -0.01, "grains'_slide_from_the_start_A": 0.03, "largest_change_in_a_distance_under_3.5_A_from_the_start_A": 0.07, "guest's_Bader_charge_e": "left out, as the program doubted its basins"}, "notes_on_the_results": {"doubts": ["In r²SCAN and PBEsol and LAK this cell or the clean one lacks the second, refined self-consistent run, so their difference is less sure."]}}], "the_boundary": {"about": "In r²SCAN, for the clean boundary in the periodic bicrystal. A bond joins atoms within 3.41 Å. An atom is disturbed if its neighbours lie, as a root mean square, over a tenth of the shortest bond from their places in either grain. So small an energy is sensitive to the k-points. ", "lattice_constants_A": [3.995, 3.995, 3.995], "energy_J_m2": 0.238, "excess_volume_A3_per_A2": 0.19, "repeat's_area_A2": 13.2, "the_boundary's_plane_is": "a mirror", "disturbed_atoms_per_nm2": 22.7, "net_bonds_missing_per_nm2": 7.6, "shortest_distances_A": {"bicrystal": {"Al–Al": 2.67}, "bulk": {"Al–Al": 2.82}}}, "structure_at_7.56_guests_per_nm2": {"guest's_place_among_the_atoms_between_counted_from_0": 6, "repeat_in_the_plane_A": [[2.8246, 0.0, 0.0], [1.4123, 4.6841, 0.0]], "lower_crystal": {"fills_the_heights_below_A": 4.338, "vectors_A": [[-2.8246, 0.0, 0.0], [1.4123, -4.6841, 0.0], [1.4123, -2.1292, 1.2044]], "atoms_A": [["Al", 3.532, 3.636, 7.35]]}, "atoms_between_A": [["Al", 2.12, 3.22, 4.951], ["Al", 0.708, 1.107, 6.144], ["Al", 3.532, 3.664, 7.36], ["Al", 2.12, 1.542, 8.58], ["Al", 2.12, 4.087, 9.774], ["Al", 0.707, 1.953, 11.007], ["Zn", 3.532, 4.525, 12.094], ["Al", 2.119, 2.363, 13.414], ["Al", 3.532, 4.489, 14.709], ["Al", 0.707, 1.926, 15.858], ["Al", 2.119, 4.047, 17.108], ["Al", 2.119, 1.496, 18.299], ["Al", 3.531, 3.622, 19.523], ["Al", 0.707, 1.067, 20.733], ["Al", 2.119, 3.187, 21.928]], "upper_crystal": {"fills_the_heights_above_A": 22.549, "vectors_A": [[2.8246, 0.0, 0.0], [-1.4123, 4.6841, 0.0], [-1.4123, 2.1292, 1.2044]], "atoms_A": [["Al", 3.531, 3.607, 19.538]]}}, "run_times": ["r²SCAN relaxation between two leads, in our DFT code, 2 runs (27 atoms): 7 to 42 s each on 16 vCPUs (AMD EPYC, Intel Xeon).", "r²SCAN relaxation of a bicrystal and its third vector, in our DFT code (154 atoms): 21 s on 32 vCPUs (AMD EPYC).", "r²SCAN relaxation of a bicrystal and its third vector, in our DFT code (154 atoms): 10 s on one H100.", "r²SCAN relaxation between two leads, in our DFT code (189 atoms): 12 s on one H100.", "r²SCAN transmission in our DFT code (273 atoms): 3,759 s on 32 vCPUs (AMD EPYC).", "PBEsol transmission in our DFT code (273 atoms): 5,818 s on 32 vCPUs (Intel Xeon).", "transmission in our DFT code, with no result as it passed its time limit: 36,004 s on 32 vCPUs (Intel Xeon).", "LAK transmission in our DFT code, 2 runs (117 to 273 atoms): 111 to 391 s each on one H100.", "r²SCAN transmission in our DFT code, 2 runs (39 atoms): 187 to 472 s each on 16 vCPUs (AMD EPYC 9755, Intel Xeon 6975P-C).", "PBEsol transmission in our DFT code, 2 runs (39 atoms): 158 to 395 s each on 16 vCPUs (AMD EPYC, Intel Xeon 6975P-C).", "LAK transmission in our DFT code, 2 runs (39 atoms): 260 to 586 s each on 16 vCPUs (AMD EPYC, Intel Xeon 6975P-C).", "r²SCAN relaxation of a bicrystal and its third vector, in our DFT code, 4 runs (22 to 66 atoms): 7 to 73 s each on 16 vCPUs (AMD EPYC 9755, Intel Xeon).", "r²SCAN relaxation between two leads, in our DFT code (81 atoms): 27 s on 32 vCPUs (AMD EPYC).", "r²SCAN transmission in our DFT code (117 atoms): 93 s on one H100.", "PBEsol transmission in our DFT code (117 atoms): 69 s on one H100."]}